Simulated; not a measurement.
{"formula": "Y2Au3GaAl4", "space_group": "P-4m2", "property": "electron–phonon coupling and superconductivity", "method": {"name": "Harmonic phonons and their coupling to the electrons by linear response in r²SCAN, without spin–orbit coupling, and then the isotropic Eliashberg equations, with an assumed μ* of 0.13, the conventional value (arXiv:cond-mat/9604124), which we take at the phonons' root mean square energy", "program": "dft", "known_error": "In our tests on 39 superconductors it gave 0.3 to 5.5 times the measured transition temperature, and typically 1.3 times, on 20 its λ was typically 1.5 times the value inferred from experiment, and a few metals that hardly superconduct, or don't, got transitions of up to 12 K."}, "notes": ["The mesh of phonons stands for a supercell 12 Å wide. The electrons' smearing of 0.4 eV, with which the phonons were calculated, can hide a weak charge-density wave. For the sums over the Fermi surface, the phonons and their coupling were interpolated onto a much denser mesh.", "Spin–orbit coupling is left out, which may matter with Au.", "Our own script gets the gap at 0 K, which is Δ and not 2Δ, from the isotropic transition by Mitrović's fit, the coherence length from that gap, and the penetration depth from λ and the plasma energy, as means over directions for a crystal without defects."], "caution": "Some of these results are doubtful; see the notes after them.", "structure": {"cell": {"a": 4.246, "c": 10.697}, "sites": [["Y", "2g", 0, 0.5, 0.2467], ["Au", "1a", 0, 0, 0], ["Au", "2g", 0, 0.5, 0.6346], ["Ga", "1b", 0.5, 0.5, 0], ["Al", "1c", 0.5, 0.5, 0.5], ["Al", "1d", 0, 0, 0.5], ["Al", "2g", 0, 0.5, 0.8628]], "relaxed_in": "r²SCAN", "starting_structure": "a calculated one from the Alexandria database"}, "values": {"electron_phonon_coupling_lambda": 0.42, "lambda_by_the_element_that_moves": {"Y": 0.1, "Au": 0.18, "Ga": 0.04, "Al": 0.1}, "three_lowest_branches_share_of_lambda_percent": 27, "most_strongly_coupled_share_of_the_zone_that_gives_half_of_lambda_percent": 40, "superconducting_temperature_K": 0.31, "superconducting_temperature_at_other_mu_star_K": {"0.10": 0.66, "0.16": 0.12}, "superconducting_temperature_anisotropic_K": 0.33, "superconducting_temperature_by_mcmillans_formula_K": 0.38, "superconducting_temperature_by_allen_and_dynes_formula_K": 0.39, "superconducting_gap_meV": 0.047, "london_penetration_depth_nm": 45, "coherence_length_nm": 2400, "sommerfeld_coefficient_with_phonon_enhancement_mJ_per_K2_per_mol_of_formula_units": 12, "states_of_both_spins_at_fermi_level_per_eV_per_atom": 0.35, "plasma_energy_eV": 5.2, "root_mean_square_fermi_speed_1e6_m_per_s": 0.76, "coupling_weighted_logarithmic_mean_phonon_energy_meV": 12, "coupling_weighted_root_mean_square_phonon_energy_meV": 18, "lambda_times_mean_square_phonon_energy_meV2": 140, "phonon_energy_below_which_half_of_lambda_lies_meV": 12, "highest_phonon_energy_meV": 45}, "ground_state": {"method": "r²SCAN", "program": "dft", "energy_above_hull_meV_per_atom": 3, "magnetic_order": "none"}, "notes_on_the_results": {"notes": ["The anisotropic transition temperature is from equations that let the gap vary over the Fermi surface, and follow the density of states away from the Fermi level. At a quarter of that temperature, the middle 90% of the states at the Fermi level have gaps of 0.042 to 0.058 meV, a spread of 33% of their mean. With a transition under 1 K, that spread is unsure, and isn't among the values.", "With an eighth of the points on the mesh for the Fermi surface, λ comes out 1% lower, and the transition within 0.1 K. The full mesh's density of states is within 3% of the converged one. The phonons' own mesh wasn't refined. At q = (0, 0, 0.5), q = (0.5, 0, 0.5) and q = (0.5, 0.5, 0.5) in the reciprocal axes of the cell that is given, where a distortion would double the primitive cell, the phonons are merely interpolated, so an instability there could be missed."]}, "run_times": {"this_property": ["r²SCAN single point, 2 runs (10 atoms): 15 s (64 k-points) and 34 s (432 k-points) on 4 vCPUs (Intel Xeon).", "r²SCAN relaxation (10 atoms, 196 k-points, 2 steps): 16 s on 4 vCPUs (Intel Xeon).", "r²SCAN DFPT electron–phonon coupling with its ground state, Boltzmann resistivity and Eliashberg equations (10 atoms, 216 k-points, 8-point q-mesh, 4,096-point fine k- and q-mesh): 29 min on 60 vCPUs (Intel Xeon).", "Together these used 30 vCPU-hours."]}}